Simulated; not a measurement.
{"formula": "Tl3Dy3PaS8", "space_group": "R-3m", "property": "effective masses", "method": {"name": "r²SCAN+rVV10 without spin–orbit coupling or phonons, as the bare bands' conductivity masses, averaged over each edge's carriers at 300 K", "program": "Our DFT code and BoltzTraP2 26.3.1", "known_error": "We have no test on magnets or on bands as narrow as its holes', whose masses depend strongly on the functional, and whose real carriers often hop as small polarons."}, "notes": ["A carrier's mass is the harmonic mean over directions.", "The distance to the next band is the least at one k-point, among the states within 0.1 eV of the edge.", "A density-of-states mass is that of one band with both spins which would hold as many carriers.", "Real 4f levels, which are left out, can lie within the gap, and then take the place of a band edge.", "The moments are held in their order, which a real crystal may have lost at 300 K. Another order, even of nearly the same energy, can halve or double a heavy mass.", "In reality an actinide's 5f bands are much changed by spin–orbit coupling and by correlation, which are left out, so the figures for any edge that is made of them are only a rough guide.", "Coordinates of k are in the reciprocal axes of the conventional cell.", "The remaining notes are on the crystal's structure and ground state.", "Few compounds of Pa have been made, so a missing competing phase is likelier than usual.", "Dy is calculated as trivalent, with its 4f electrons held in the core, so their moment and levels are left out. Its PAW file is pslibrary's, regenerated with an added f projector that was set by agreement with VASP.", "A partly filled 5f shell has several states in r²SCAN, and a calculation can end in one that is up to 0.1 eV per atom above the lowest, with another gap and another ranking of the magnetic orders.", "r²SCAN puts the filled 5f levels of protactinium too high and the empty ones too low, so the real gap may be much wider than r²SCAN's.", "r²SCAN+rVV10 can choose the wrong magnetic order, or give one to a crystal that really has none."], "caution": "Some of these results are doubtful; see the notes after them.", "values": {"electron_mass_mₑ": 1.5, "electron_masses_by_direction_mₑ": {"in the ab plane": 1.5, "along c": 1.6}, "electron_density_of_states_mass_mₑ": 1.9, "effective_density_of_conduction_states_at_300_K_per_cm3": 6.5e+19, "conduction_bottom_at": "zone-boundary point k = (0.5, 0, 0.5)", "distance_to_the_next_conduction_band_of_its_spin_eV": 0.15, "distance_to_the_conduction_bottom_of_the_other_spin_eV": 0.16, "hole_mass_mₑ": 28, "hole_masses_by_direction_mₑ": {"in the ab plane": 34, "along c": 22}, "hole_density_of_states_mass_mₑ": 8.5, "effective_density_of_valence_states_at_300_K_per_cm3": 6.2e+20, "valence_top_at": "zone-boundary point k = (0, 0, 1.5)", "distance_to_the_next_valence_band_of_its_spin_eV": 1.25, "distance_to_the_valence_top_of_the_other_spin_eV": 1.24}, "structure": {"cell": {"a": 7.993, "c": 22.4}, "sites": [["Tl", "9d", 0.5, 0, 0.5], ["Dy", "9e", 0.5, 0, 0], ["Pa", "3a", 0, 0, 0], ["S", "6c", 0, 0, 0.2674], ["S", "18h", 0.1662, 0.8338, 0.066]], "relaxed_in": "r²SCAN+rVV10", "starting_structure": "a calculated one from the Alexandria database"}, "ground_state": {"method": "r²SCAN+rVV10", "program": "our DFT code", "energy_above_hull_meV_per_atom": 31, "magnetic_order_without_4f_moments": "ferromagnetic", "kind_of_order_is_decided_in_this_method": false}, "notes_on_the_results": {"notes": ["HSE06 puts the conduction bottom at Γ, so the electrons' masses may differ from these.", "Spin–orbit coupling, which is left out, may take much of so narrow a gap or invert it, which would make these masses false.", "The remaining notes are on the crystal's structure and ground state.", "The ground state's moments on protactinium are the spins alone, without the orbital moments that spin–orbit coupling brings. The real moments on protactinium, and their order, may be quite different, or they may vanish.", "The magnetic order is undecided, since the lowest states are too close to rank with confidence.", "The gap depends on the order: in r²SCAN+rVV10 and on the same k-points, another state, with opposed spins and no net moment, has a gap that is 0.06 eV wider.", "A further run in VASP shows that spin–orbit coupling may open, close or invert a gap in the ground state."]}, "run_times": {"this_property": ["Our DFT code, r²SCAN+rVV10 single point with band energies, 5 runs (15 atoms, 128 k-points, spin-polarised): from 17 s (bands at 41 k-points) to 40 s (bands at 320 k-points) on 16 vCPUs (AMD EPYC), summing to 2.2 min.", "BoltzTraP2, band interpolation and Boltzmann transport (15 atoms, 9 bands, 173 irreducible k-points): 5 s on 4 vCPUs (AMD EPYC).", "Together these used 36 vCPU-minutes."]}}